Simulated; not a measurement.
{"material": "amorphous In₃₃Zn₂₉Ga₂₅Sn₁₃ oxide", "family": "amorphous oxide semiconductors", "design": {"base": "In", "second": "Zn", "second_percent": 29, "third": "Ga", "third_percent": 25, "fourth": "Sn", "fourth_percent": 13}, "nominal_atomic_percent": {"Ga": 10.33, "In": 13.64, "O": 58.68, "Sn": 5.37, "Zn": 11.98}, "method": "One cell of this glass, which learned potentials quenched from the melt and DFT then relaxed. One cell's values scatter about the glass's. Springs kept the hot anions from pairing. So fast a quench leaves more disorder than a real glass has, and the composition may really crystallise or unmix. VASP then calculated the cells in r²SCAN+rVV10 at one k-point, without spin. A cell counts as relaxed if no force is over 0.15 eV/Å. A learned potential proposes how the ions follow a strain or a field, and directions in which it slides are pinned. That can leave one cell's modulus a fifth too high. The moduli are Voigt's averages, an upper bound. Neighbours are counted within 1.32 times the cation's usual distance to its three nearest anions, and their means are over the cations. The mean bond length averages each kind of bond's median. The formation energy is from the elements' crystals and molecules, whose runs had their own cutoff and k-meshes, with no correction. The electrons' responses are plain r²SCAN's. ε∞ is from our DFT code, by perturbation theory on a 3×3×3 mesh, with the cells as VASP had relaxed them. The ions' part of κ is VASP's, with Born charges from a finite field at one k-point. The spectrum is VASP's, of independent electrons on a 3×3×3 mesh, with the empty bands raised by HSE06's shift. Tauc's line is fitted where α is 30,000 to 200,000 per cm, and no gap is given where it ends well below the cells' lowest transitions. The index is at 633 nm, from our DFT code's ε∞, with that spectrum's dispersion.", "check_against_measurements": {"summary": "Against measurements on dense films and bulk glasses of oxides and oxynitrides, this method's mean error, and its root-mean-square error in a change, were: density 1% low and 5% (45 cases); Young's modulus 18% low and 21% (29 cases); index 1% high and 3% (34 cases); dielectric constant κ 3% low and 37% (76 cases); Tauc gap 13% low and 23% (31 cases, and 1 with no value). Over amorphous materials of all sorts, they were 1% high and 2% for 50 bond lengths, and 1% high and 13% for 53 coordination numbers. No formation energy or thermal conductivity was compared. Those cases had ε∞ from VASP's finite field at one k-point, so the index and κ with our DFT code's ε∞ haven't been compared with measurements.", "properties": {"density": {"bar": "met", "least_change_taken_as_resolved": "12%"}, "Young's modulus": {"bar": "missed, with an error in a change of 21% (23% among films), against a bar of 11% and 64% for predicting no change", "least_change_taken_as_resolved": "26%"}, "refractive index": {"bar": "missed, with an error in a change of 4.1% among films, against a bar of 3.5% and 19% for predicting no change", "least_change_taken_as_resolved": "7%"}, "dielectric constant κ": {"bar": "missed, with an error in a change of 37% (45% among films), against a bar of 15% and 90% for predicting no change", "least_change_taken_as_resolved": "57%"}, "mean bond length": {"bar": "missed, with an error in a change of 2.7% among films, against a bar of 2% and 22% for predicting no change", "least_change_taken_as_resolved": "4%"}, "mean coordination number": {"bar": "missed, with an error in a change of 13% (15% among films), against a bar of 10% and 69% for predicting no change", "least_change_taken_as_resolved": "17%"}}}, "atoms_in_the_cell": {"Ga": 10, "In": 14, "O": 58, "Sn": 5, "Zn": 12}, "density_g_per_cm3": 5.815, "youngs_modulus_gpa": 98.034, "mean_coordination": 4.878, "mean_bond_length_angstrom": 2.041, "formation_energy_ev_per_atom": -1.755, "static_dielectric_constant": 11.325, "refractive_index": 2.043, "bulk_modulus_gpa": 100.004, "shear_modulus_gpa": 36.672, "electronic_dielectric_constant": 3.968, "hse06_gap_between_levels_at_gamma_ev": 2.357, "failures": [], "structure_from_the_learned_potential": {"cubic_cell_side_angstrom": 10.96, "positions_angstrom": {"Ga": [[4.053, 4.142, 1.124], [1.294, 0.507, 10.306], [6.957, 5.99, 6.628], [6.686, 10.675, 8.866], [7.239, 3.521, 4.812], [9.39, 5.568, 1.909], [10.801, 3.617, 7.323], [1.623, 3.642, 9.823], [8.891, 8.504, 7.92], [8.438, 1.432, 3.032]], "In": [[5.821, 9.819, 2.772], [9.747, 5.695, 9.887], [2.374, 8.963, 1.73], [0.049, 1.335, 4.493], [5.399, 1.103, 6.055], [0.988, 6.791, 7.604], [6.111, 5.277, 10.177], [3.903, 2.707, 3.634], [9.772, 5.578, 4.818], [6.105, 5.884, 3.315], [2.788, 6.39, 9.969], [3.29, 9.251, 7.992], [8.924, 9.376, 4.731], [8.556, 1.038, 6.691]], "O": [[5.914, 0.539, 10.35], [9.274, 9.944, 0.795], [6.941, 9.11, 4.404], [1.222, 0.496, 6.113], [10.125, 2.381, 6.129], [4.775, 0.352, 4.103], [3.701, 10.901, 6.774], [4.254, 9.627, 1.226], [4.714, 2.455, 1.528], [7.398, 7.745, 7.113], [10.845, 10.042, 3.943], [10.235, 1.386, 2.482], [9.525, 3.979, 8.632], [8.129, 1.025, 8.706], [2.77, 5.779, 7.878], [4.809, 6.949, 10.183], [10.088, 7.278, 8.47], [2.028, 8.172, 9.18], [8.411, 3.187, 3.473], [10.891, 5.161, 3.026], [4.884, 7.615, 3.071], [2.036, 1.492, 3.619], [8.76, 0.538, 4.634], [0.82, 7.856, 2.625], [4.36, 8.15, 6.526], [9.751, 6.984, 0.736], [2.747, 6.858, 1.154], [5.89, 5.66, 8.072], [6.923, 0.709, 2.283], [6.714, 8.451, 1.348], [1.304, 8.675, 6.585], [3.303, 4.271, 10.428], [6.968, 2.377, 6.204], [1.415, 2.942, 8.122], [0.874, 5.345, 9.811], [6.654, 10.653, 6.963], [8.038, 9.339, 9.394], [7.674, 6.712, 10.002], [10.054, 7.627, 5.062], [8.542, 1.748, 0.28], [0.123, 5.198, 6.413], [9.427, 9.885, 6.801], [2.184, 6.657, 4.584], [3.651, 2.227, 5.71], [8.109, 4.859, 5.836], [0.928, 2.286, 10.876], [9.409, 4.337, 0.581], [2.677, 9.353, 4.014], [5.478, 5.338, 1.302], [6.579, 3.327, 10.241], [5.58, 6.147, 5.393], [10.916, 0.019, 9.143], [2.848, 0.304, 9.329], [8.215, 6.024, 3.232], [2.917, 4.347, 2.591], [5.665, 3.852, 3.916], [1.302, 10.487, 0.904], [5.215, 9.428, 8.985]], "Sn": [[8.318, 8.295, 0.275], [2.877, 0.196, 4.899], [6.501, 1.888, 0.687], [0.932, 8.377, 4.601], [1.748, 5.993, 2.717]], "Zn": [[4.253, 10.543, 10.497], [8.333, 2.822, 9.51], [4.944, 7.53, 1.069], [4.267, 6.033, 6.867], [0.342, 10.235, 7.418], [9.263, 0.14, 10.168], [6.081, 8.938, 6.121], [2.49, 1.511, 7.454], [10.243, 2.638, 0.945], [3.912, 7.669, 4.7], [10.67, 10.424, 1.986], [6.095, 7.694, 8.858]]}}, "structure_relaxed_by_dft": {"cubic_cell_side_angstrom": 10.96, "positions_angstrom": {"Ga": [[4.066, 4.149, 1.133], [1.302, 0.49, 10.302], [6.962, 5.989, 6.63], [6.688, 10.684, 8.87], [7.238, 3.523, 4.793], [9.386, 5.564, 1.908], [10.792, 3.626, 7.323], [1.628, 3.633, 9.829], [8.897, 8.512, 7.926], [8.438, 1.422, 3.02]], "In": [[5.811, 9.8, 2.779], [9.753, 5.704, 9.89], [2.374, 8.945, 1.718], [0.056, 1.339, 4.487], [5.398, 1.112, 6.058], [0.992, 6.812, 7.586], [6.108, 5.281, 10.179], [3.897, 2.713, 3.644], [9.773, 5.583, 4.817], [6.105, 5.907, 3.318], [2.784, 6.392, 9.964], [3.288, 9.274, 7.995], [8.926, 9.383, 4.741], [8.558, 1.047, 6.69]], "O": [[5.905, 0.554, 10.356], [9.254, 9.939, 0.818], [6.948, 9.086, 4.398], [1.225, 0.499, 6.094], [10.124, 2.391, 6.116], [4.787, 0.343, 4.111], [3.706, 10.904, 6.755], [4.253, 9.627, 1.238], [4.718, 2.457, 1.555], [7.401, 7.749, 7.116], [10.85, 10.049, 3.947], [10.25, 1.388, 2.489], [9.514, 3.99, 8.633], [8.135, 1.038, 8.708], [2.759, 5.779, 7.873], [4.804, 6.95, 10.174], [10.097, 7.276, 8.467], [2.023, 8.174, 9.171], [8.399, 3.195, 3.433], [10.892, 5.148, 3.026], [4.867, 7.622, 3.08], [2.058, 1.499, 3.623], [8.751, 0.538, 4.635], [0.807, 7.848, 2.621], [4.364, 8.153, 6.542], [9.755, 6.991, 0.737], [2.751, 6.848, 1.152], [5.892, 5.641, 8.075], [6.917, 0.682, 2.283], [6.717, 8.426, 1.367], [1.318, 8.692, 6.576], [3.314, 4.268, 10.43], [6.974, 2.374, 6.188], [1.404, 2.938, 8.12], [0.875, 5.338, 9.841], [6.659, 10.662, 6.959], [8.043, 9.346, 9.405], [7.68, 6.706, 10.003], [10.054, 7.631, 5.077], [8.54, 1.741, 0.303], [0.122, 5.212, 6.414], [9.432, 9.899, 6.804], [2.17, 6.66, 4.585], [3.666, 2.266, 5.73], [8.113, 4.857, 5.822], [0.93, 2.268, 10.877], [9.422, 4.332, 0.575], [2.675, 9.341, 3.995], [5.493, 5.35, 1.308], [6.588, 3.334, 10.267], [5.576, 6.145, 5.392], [10.907, 10.952, 9.154], [2.855, 0.271, 9.316], [8.214, 6.041, 3.234], [2.918, 4.356, 2.601], [5.651, 3.871, 3.913], [1.299, 10.468, 0.905], [5.215, 9.434, 8.985]], "Sn": [[8.312, 8.29, 0.278], [2.88, 0.17, 4.882], [6.497, 1.887, 0.706], [0.925, 8.383, 4.595], [1.743, 5.99, 2.717]], "Zn": [[4.259, 10.528, 10.505], [8.341, 2.822, 9.533], [4.942, 7.522, 1.065], [4.27, 6.018, 6.878], [0.349, 10.253, 7.416], [9.255, 0.135, 10.178], [6.08, 8.945, 6.116], [2.507, 1.567, 7.382], [10.255, 2.634, 0.955], [3.906, 7.661, 4.722], [10.666, 10.415, 1.989], [6.086, 7.699, 8.846]]}}, "run_times": ["r²SCAN response to a field in our DFT code, 4 runs (99 to 102 atoms): 27 to 33 s each on one H100."]}